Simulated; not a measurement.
{"formula": "NaVF3", "space_group": "Pnma", "property": "a calculation that gave no result", "of": {"calculation": "magnetocrystalline anisotropy", "settings": {"functional": "r2SCAN", "self-consistent": false}}, "method": {"name": "magnetocrystalline anisotropy, for the crystal as relaxed in r²SCAN+U (U = 1 eV on V)", "program": "dft"}, "notes": ["The remaining notes are on the crystal's structure and ground state.", "In our tests on five chlorides and bromides, the gap in r²SCAN with a U was up to 1.5 eV too narrow. We have tested no fluoride, whose gap may be several eV too narrow.", "r²SCAN+U can choose the wrong magnetic order, or give one to a crystal that really has none."], "caution": "The crystal's structure or ground state is in some doubt; see the notes after the results.", "structure": {"cell": {"a": 5.692, "b": 7.844, "c": 5.451}, "sites": [["Na", "4c", 0.0613, 0.25, 0.4822], ["V", "4a", 0, 0, 0], ["F", "4c", 0.4481, 0.25, 0.6193], ["F", "8d", 0.196, 0.5625, 0.6912]], "relaxed_in": "r²SCAN+U (U = 1 eV on V)", "starting_structure": "a calculated one from the Alexandria database"}, "ground_state": {"method": "r²SCAN+U", "program": "dft", "energy_above_hull_meV_per_atom": 0, "magnetic_order": "antiferromagnetic"}, "notes_on_the_results": {"notes": ["The anisotropy is not settled, since the spins' response to spin–orbit coupling comes out unstable. An unstable response may be the method's fault, or the calculated collinear order may be no minimum.", "The remaining notes are on the crystal's structure and ground state.", "In rougher runs, whose k-points may differ, another magnetic order lies only 2.2 meV per V above the one that is given, and has a gap in r²SCAN+U that is about 0.3 eV narrower."]}, "run_times": {"this_calculation": ["r²SCAN single point with force-theorem magnetic anisotropy, stopped by an error, 3 runs (20 atoms, 54 k-points, spin-polarised): 32 to 62 s each on 16 vCPUs (Intel Xeon), summing to 2.2 min."]}}